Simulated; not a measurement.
{"formula": "Ta6AlSi", "space_group": "Pm-3", "property": "relaxed structure and formation energy", "method": {"name": "r²SCAN", "program": "dft", "known_error": "On alloys and other crystals with few anions or none in our tests, it missed measured formation enthalpies by 0.05 eV per atom and volumes by 1.5% on average. Its competing phases and elements may have used any of our builds. Put on one zero, their energies agreed within 0.13 meV per atom in nine of ten, but about one magnetic run in fifty ended in another state."}, "notes": ["A learned potential took the relaxation's first steps, and DFT finished it. No distortion of lower symmetry was looked for, except any that an order of spins or orbitals brings, so the crystal may be unstable against one.", "The values with spin–orbit coupling rest on a further run, with no atom moved. All the others leave it out.", "The hull is built from a list of measured and predicted phases of these elements, in the same method. Most of those were relaxed by a learned potential and then loosely by DFT, which in a few left the potential's cell as it was.", "In our tests the cohesive energies of 22 transition metals missed by 0.4 eV per atom on average, and a compound carries its elements' errors in proportion.", "The states at the Fermi level are averaged over about 0.1 eV.", "The formation energy is relative to bcc Ta, fcc Al and diamond Si.", "Our list of phases has no other structure of this formula, so none was compared."], "structure": {"cell": {"a": 5.14}, "sites": [["Ta", "6f", 0.2514, 0, 0.5], ["Al", "1a", 0, 0, 0], ["Si", "1b", 0.5, 0.5, 0.5]], "relaxed_in": "r²SCAN", "before_relaxation": {"source": "a guess, made by putting other elements into a structure that a learned potential had relaxed, and scaling its cell", "space_group": "Pm-3", "cell": {"a": 5.14}, "sites": [["Ta", "6f", 0.2553, 0, 0.5], ["Al", "1a", 0, 0, 0], ["Si", "1b", 0.5, 0.5, 0.5]]}}, "values": {"formation_energy_eV_per_atom": -0.225, "energy_above_hull_meV_per_atom": 132, "cohesive_energy_eV_per_atom": 7.22, "band_gap_eV": 0.0, "states_at_fermi_level_per_eV_per_atom": 1.28, "unenhanced_sommerfeld_coefficient_mJ_per_K2_per_mol_of_atoms": 3.02, "density_g_per_cm3": 13.95, "volume_Å3_per_atom": 16.97, "magnetic_order": "none", "formation_energy_with_spin_orbit_eV_per_atom": -0.229, "band_gap_with_spin_orbit_eV": 0.0, "states_at_fermi_level_with_spin_orbit_per_eV_per_atom": 1.29, "dimensions_of_bonding": 3, "is_polar": false, "nearest_neighbours_Å": {"Ta–Ta": 2.56, "Ta–Si": 2.87, "Ta–Al": 2.88}, "neighbours": {"Ta": "10 Ta (1 at 2.56, 1 at 2.58 and 8 at 3.15 Å), 2 Si at 2.87 Å and 2 Al at 2.88 Å", "Al": "12 Ta at 2.88 Å [icosahedron]", "Si": "12 Ta at 2.87 Å [icosahedron]"}, "lowest_mixture_of_other_formulas": [{"formula": "Ta3Si", "space_group": "P4_2/n", "share_of_atoms": 0.5, "formation_energy_eV_per_atom": -0.482, "structure_is_from": "the Materials Project"}, {"formula": "Ta2Al", "space_group": "P4_2/mnm", "share_of_atoms": 0.3, "formation_energy_eV_per_atom": -0.302, "structure_is_from": "the Materials Project"}, {"formula": "Ta7Al", "space_group": "F4_132", "share_of_atoms": 0.2, "formation_energy_eV_per_atom": -0.124, "structure_is_from": "our own calculations"}], "energy_above_that_mixture_meV_per_atom": 132}, "notes_on_the_results": {"notes": ["No lower state came from starting with parallel or opposed spins."]}, "run_times": {"relaxation_and_ground_state": ["The learned potential PET-MAD, first guess at the structure, which DFT may not use (8 atoms): 13 s on 4 vCPUs (AMD EPYC).", "r²SCAN single point, 9 runs (8 atoms): from 6 s (250 k-points, light settings) to 17 s (250 k-points, spin-polarised, light settings) on 4 vCPUs (AMD EPYC), summing to 87 s.", "r²SCAN single point, 3 runs (16 atoms, spin-polarised, light settings): from 7 s (5×5×5 k-mesh) to 11 s (128 k-points) on 16 vCPUs (AMD EPYC), summing to 27 s.", "r²SCAN relaxation (8 atoms, 250 k-points, 7 steps): 11 s on 4 vCPUs (AMD EPYC).", "r²SCAN single point with band energies (8 atoms, 432 k-points, bands at 100 k-points): 10 s on 4 vCPUs (AMD EPYC).", "r²SCAN single point with density of states (8 atoms, 128 k-points, 1,024-point k-mesh for the density of states): 11 s on 4 vCPUs (AMD EPYC).", "r²SCAN+SOC single point with density of states (8 atoms, 128 k-points, 1,024-point k-mesh for the density of states): 9 s on 16 vCPUs (AMD EPYC).", "Together these used 18 vCPU-minutes."]}}